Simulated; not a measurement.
{"formula": "MgGaF5", "space_group": "C222_1", "property": "point defect", "of": {"defect": "Ga on Mg's site"}, "method": {"name": "HSE06 supercell at one k-point, with the atoms held where r²SCAN left them after a search in PBEsol, and corrected for its size", "program": "VASP 6.6.1, with our DFT code for the band gap and the permittivities, and pydefect 0.10.1 for the correction"}, "notes": ["Charges from +1 to −1 were calculated, in a supercell of 84 atoms whose images lie 10.0 Å apart. There, at one mean-value k-point, away from Γ, VASP relaxed eleven defect structures with PBEsol, and then, with r²SCAN, the best at each charge that the defect held. A relaxation stops, often at its first step in the second functional, once it is predicted to gain under 4 meV more in the first or 8 meV in the second, and that gain is counted. One that runs out of steps may have up to 50 meV left. The size correction (after Kumagai and Oba) uses a static permittivity of 5.5 to 6.5 by axis.", "Only the nearest neighbours are listed, so longer bonds may be left out.", "The remaining notes are on the crystal's structure and ground state.", "The gap of a halide in r²SCAN is typically 25 to 35% too narrow, by our tests."], "caution": "Some of these results are doubtful; see the notes after them.", "values": {"host_band_gap_eV": 8.34, "stable_charges": [1, -1], "transition_levels": [{"charges": "+1/-1", "above_valence_band_eV": 6.97, "below_conduction_band_eV": 1.37}]}, "structure": {"cell": {"a": 4.744, "b": 14.141, "c": 4.575}, "sites": [["Mg", "4b", 0, 0.1887, 0.25], ["Ga", "4b", 0, 0.4083, 0.25], ["F", "4a", 0.6626, 0, 0], ["F", "8c", 0.1716, 0.3026, 0.0338], ["F", "8c", 0.1953, 0.1018, 0.9973]], "relaxed_in": "r²SCAN", "starting_structure": "a calculated one, made by putting other elements into a structure from the Materials Project or the Crystallography Open Database and relaxing it with the learned potential PET-OMat"}, "ground_state": {"method": "r²SCAN", "program": "our DFT code", "energy_above_hull_meV_per_atom": 17, "magnetic_order": "none"}, "notes_on_the_results": {"notes": ["VASP then ran HSE06 on three of the defect's structures and on the perfect cell, with the atoms held. Those are the states that were stable in r²SCAN or might become so, and the hybrid hasn't tested any other charge. The valence-band top is the perfect cell's highest level, moved by r²SCAN's step from its k-point to the true top, and the gap of 8.3 eV is HSE06's by our DFT code.", "As the Fermi level rises through the gap, the defect's charge goes from +1 to −1. (+1/−1) lies 6.97 eV above the valence-band top and 1.37 eV below the conduction-band bottom. It takes more than one electron at once (negative U), and there the charge 0 lies 0.17 eV higher.", "Counting from the valence-band top, the study from r²SCAN's energies, in the same gap, has (+1/−1) at 6.94 eV.", "At a charge of +1, it has 6 F at 1.86 to 1.96 Å, where Mg had 6 F at 1.93 to 2.06 Å. At a charge of −1, it has 6 F at 2.14 to 2.53 Å, where Mg had 6 F at 1.93 to 2.06 Å.", "HSE06 often makes so wide a gap too narrow, by a few tenths of an eV or, in the widest, by over 2 eV, so levels may lie further from one edge or both than is given, and one just inside the true gap may be missed."], "on_the_method": {"known_error": "This sort of defect wasn't checked systematically, but donors' levels deeper than 0.1 eV were 0.3 eV from measured ones on average, and anion vacancies' 0.5 eV."}}, "run_times": {"this_property": ["Our DFT code, r²SCAN single point (14 atoms, 75 k-points): 11 s on 4 vCPUs (Intel Xeon).", "Our DFT code, HSE06 single point (14 atoms, 36 k-points): 16 s on 16 vCPUs (AMD EPYC).", "Our DFT code, r²SCAN single point with band energies (14 atoms, 144 k-points, bands at 4 k-points): 12 s on 4 vCPUs (AMD EPYC).", "Our DFT code, r²SCAN DFPT Γ-point phonons, permittivity and Born charges with their ground state (14 atoms, 75 k-points, further k-points of its own for the field's response): 27 s on 16 vCPUs (AMD EPYC).", "pydefect, finite-size charge corrections, 12 runs: 2 to 3 s each on 4 vCPUs (AMD EPYC), summing to 26 s.", "Its runs, timed or not, include those on the perfect crystal, and the semilocal search for the defect's structures."]}}